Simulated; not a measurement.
{"formula": "La2NiGeO6", "space_group": "P2_1/c", "property": "electronic permittivity and Born charges", "method": {"name": "HSE06 perturbation theory, with the ions held, on the structure from r²SCAN+U (U = 2.4 eV on Ni), in its magnetic order and averaged over that order's domains", "program": "dft", "known_error": "In our tests of HSE06 on 15 magnetic insulators, beside four in which it gave no value or didn't finish, the electronic permittivity was typically 6% from the measured one, and no crystal's mean error was much over 10%, except in two compounds of Eu, whose values were 20 and 51% too high."}, "notes": ["The indices and the reflectance, at normal incidence, hold well below the gap and above the vibrations, and the polarisability is by Clausius and Mossotti's relation. A single permittivity is a mean over directions, and the single index and the reflectance follow from the mean electronic permittivity. The principal indices are listed lowest first, and the birefringence is their spread.", "Tensors have x along a and y in the plane of a and b, and a Born tensor is that of the atom at its site's listed position, with a row for each direction of the field. An element's sites are numbered in the structure's order.", "The structure's stability wasn't tested in HSE06.", "The remaining notes are on the crystal's structure and ground state.", "In our tests on oxides of divalent Mn or Ni, the gap in r²SCAN with a U was mostly too narrow, by up to 1.8 eV.", "r²SCAN+U can choose the wrong magnetic order, or give one to a crystal that really has none."], "structure": {"cell": {"a": 5.525, "b": 5.492, "c": 9.522, "beta": 125.26}, "sites": [["La", "4e", 0.2553, 0.023, 0.75], ["Ni", "2a", 0, 0, 0], ["Ge", "2d", 0.5, 0, 0.5], ["O", "4e", 0.1907, 0.0092, 0.2611], ["O", "4e", 0.2741, 0.7149, 0.0375], ["O", "4e", 0.3256, 0.2335, 0.0381]], "relaxed_in": "r²SCAN+U (U = 2.4 eV on Ni)", "starting_structure": "a calculated one from the Alexandria database"}, "values": {"electronic_permittivity": 4.45, "refractive_index": 2.11, "principal_refractive_indices": [2.098, 2.105, 2.129], "birefringence": 0.031, "reflectance_below_the_gap": 0.127, "electronic_polarisability_Å3_per_formula_unit": 15.1, "electronic_permittivity_tensor": [[4.53, 0, 0], [0, 4.43, 0], [0, 0, 4.4]], "born_charges_e": [{"site": "La", "mean": 4.27, "tensor": [[4.47, -0.19, -0.04], [-0.09, 4.22, 0], [0.04, 0.01, 4.11]]}, {"site": "Ni", "mean": 2.09, "tensor": [[2.13, -0.03, 0.02], [-0.03, 2.04, 0.03], [0.05, 0, 2.1]]}, {"site": "Ge", "mean": 4.15, "tensor": [[4.16, -0.03, 0.03], [-0.09, 4.11, -0.09], [-0.13, -0.01, 4.18]]}, {"site": "O1", "mean": -2.47, "tensor": [[-2.5, -0.15, -0.14], [-0.11, -2.17, 0.03], [-0.15, 0.03, -2.73]]}, {"site": "O2", "mean": -2.46, "tensor": [[-2.63, 0.18, 0.04], [0.19, -2.49, -0.03], [0.07, 0.01, -2.26]]}, {"site": "O3", "mean": -2.46, "tensor": [[-2.49, -0.2, 0.11], [-0.21, -2.63, 0.14], [0.1, 0.14, -2.27]]}]}, "ground_state": {"method": "r²SCAN+U", "program": "dft", "energy_above_hull_meV_per_atom": 0, "magnetic_order": "antiferromagnetic"}, "run_times": {"this_property": ["HSE06 single point (40 atoms, 8 k-points, spin-polarised): 1.7 min on 16 vCPUs (Intel Xeon).", "HSE06 DFPT permittivity and Born charges with their ground state (40 atoms, 8 k-points, further k-points of its own for the field's response, spin-polarised): 17 min on 32 vCPUs (Intel Xeon).", "Together these used 9.4 vCPU-hours."]}}